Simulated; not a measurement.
{"formula": "Sn2AsSe4", "space_group": "Cc", "property": "electric field gradients and quadrupole couplings", "method": {"name": "r²SCAN+rVV10", "program": "dft", "known_error": "In our tests on 74 crystals, 83 quadrupole couplings of various elements lay typically 10% from the measured ones, and within 25% four times in five, though small ones can be far off."}, "notes": ["The gradients are for atoms at rest. Vzz is the tensor's principal value of largest size. A coupling is the size of eQVzz/h, for the isotope's tabulated quadrupole moment Q (Stone, IAEA, INDC(NDS)-0833, 2021). A site's number counts its element's sites in the structure's order.", "Spin–orbit coupling is left out, which can move the gradients at and beside Sn. In our tests it moved some heavy elements' by next to nothing, and Bi's in Bi₂Se₃ by over half."], "caution": "Some of these results are doubtful; see the notes after them.", "structure": {"cell": {"a": 8.216, "b": 13.845, "c": 7.76, "beta": 120.36}, "sites": [["Sn", "4a", 0, 0.1104, 0], ["Sn", "4a", 0.0166, 0.3619, 0.485], ["As", "4a", 0.4732, 0.1184, 0.4592], ["Se", "4a", 0.1632, 0.4818, 0.8418], ["Se", "4a", 0.2114, 0.0047, 0.3455], ["Se", "4a", 0.3414, 0.2293, 0.1655], ["Se", "4a", 0.3384, 0.2532, 0.6487]], "relaxed_in": "r²SCAN+rVV10", "starting_structure": "a calculated one from the Alexandria database"}, "values": {"sites": {"Sn1": {"Vzz_1e21_V_per_m2": -4.36, "asymmetry": 0.77}, "Sn2": {"Vzz_1e21_V_per_m2": -1.62, "asymmetry": 0.74}, "As": {"Vzz_1e21_V_per_m2": -9.63, "asymmetry": 0.11, "Vzz_axis": "at 43° to its shortest bond (to Se)", "isotope": "75As", "quadrupole_coupling_size_MHz": 72.4, "highest_NQR_line_MHz": 36.3}, "Se1": {"Vzz_1e21_V_per_m2": -20.4, "asymmetry": 0.66}, "Se2": {"Vzz_1e21_V_per_m2": -29.8, "asymmetry": 0.86}, "Se3": {"Vzz_1e21_V_per_m2": 19.2, "asymmetry": 0.43}, "Se4": {"Vzz_1e21_V_per_m2": 22.4, "asymmetry": 0.97}}}, "ground_state": {"method": "r²SCAN+rVV10", "program": "dft", "energy_above_hull_meV_per_atom": 129, "magnetic_order": "none"}, "notes_on_the_results": {"notes": ["Among the atoms of As, Vzz lies along 2 different directions.", "By Löwdin's projections, As's p orbital along the axis of Vzz holds 1.02 electrons, and the two across it 0.88 each on average. These counts move charge from anions to cations, so they compare only between sites with like neighbours, and to about 0.03 electron. In our tests an imbalance of under 0.2 electron followed the gradient poorly.", "At Sn1, Sn2, Se1, Se2, Se3 and Se4, a coarser mesh of k-points may change the gradient by up to a quarter, or by 0.04 × 10²¹ V/m² where it is small.", "Where the asymmetry is near 1, Vzz's sign and axis say little."]}, "run_times": {"this_property": ["r²SCAN+rVV10 single point with electric field gradients, 2 runs (14 atoms): 44 s (252 k-points) and 74 s (8×8×8 k-mesh) on 16 vCPUs (AMD EPYC).", "r²SCAN+rVV10 single point (14 atoms, 252 k-points): 53 s on 16 vCPUs (AMD EPYC).", "Together these used 46 vCPU-minutes."]}}